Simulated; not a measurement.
{"formula": "Ta3Mn", "space_group": "Immm", "property": "electric field gradients and quadrupole couplings", "method": {"name": "r²SCAN", "program": "dft", "known_error": "In our tests on 74 crystals, 83 quadrupole couplings of various elements lay typically 10% from the measured ones, and within 25% four times in five, though small ones can be far off."}, "notes": ["The gradients are for atoms at rest. Vzz is the tensor's principal value of largest size. A coupling is the size of eQVzz/h, for the isotope's tabulated quadrupole moment Q (Stone, IAEA, INDC(NDS)-0833, 2021). A site's number counts its element's sites in the structure's order.", "Spin–orbit coupling is left out, which can move the gradients at and beside Ta. In our tests it moved some heavy elements' by next to nothing, and Bi's in Bi₂Se₃ by over half."], "caution": "Some of these results are doubtful; see the notes after them.", "structure": {"cell": {"a": 3.162, "b": 4.482, "c": 9.108}, "sites": [["Ta", "2a", 0, 0, 0], ["Ta", "4j", 0.5, 0, 0.2647], ["Mn", "2c", 0.5, 0.5, 0]], "relaxed_in": "r²SCAN", "starting_structure": "a calculated one from the Alexandria database"}, "values": {"sites": {"Ta1": {"Vzz_1e21_V_per_m2": 6.4, "asymmetry": 0.29, "isotope": "181Ta", "quadrupole_coupling_size_MHz": 491, "highest_NQR_line_MHz": 104}, "Ta2": {"Vzz_1e21_V_per_m2": -5.08, "asymmetry": 0.95, "isotope": "181Ta", "quadrupole_coupling_size_MHz": 390, "highest_NQR_line_MHz": 75.4}, "Mn": {"Vzz_1e21_V_per_m2": 1.47, "asymmetry": 0.22, "Vzz_axis": "along a", "isotope": "55Mn", "quadrupole_coupling_size_MHz": 11.8, "highest_NQR_line_MHz": 3.49}}}, "ground_state": {"method": "r²SCAN", "program": "dft", "energy_above_hull_meV_per_atom": 90, "magnetic_order": "none"}, "notes_on_the_results": {"notes": ["By Löwdin's projections, Mn's d orbitals hold 5.95 electrons, and dxy + dx²−y² − (dxz + dyz)/2 − dz² is +0.04, with z along the axis of Vzz. These counts move charge from anions to cations, so they compare only between sites with like neighbours, and to about 0.03 electron. A positive imbalance makes Vzz more positive, but uneven p orbitals, which aren't counted, often outweigh it.", "At Ta1 and Ta2, a coarser mesh of k-points may change the gradient by up to a quarter, or by 0.04 × 10²¹ V/m² where it is small.", "Where the asymmetry is near 1, Vzz's sign and axis say little.", "The remaining notes are on the crystal's structure and ground state.", "Another structure of this formula, one from Alexandria in space group P4/mmm, lies 39 meV per atom below the crystal."]}, "run_times": {"this_property": ["r²SCAN single point with electric field gradients, 2 runs (4 atoms): 7 s (6,561 k-points) and 29 s (16,464 k-points) on 16 vCPUs.", "r²SCAN single point (4 atoms, 3,456 k-points): 67 s on 4 vCPUs (Intel Xeon).", "Together these used 14 vCPU-minutes."]}}